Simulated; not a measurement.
{"formula": "Nd2AuP2O", "space_group": "C2/m", "property": "lattice thermal conductivity", "of": {"temperature_K": 300}, "method": {"name": "harmonic phonons by finite displacements in r²SCAN", "program": "Our DFT code for the forces and phonopy 4.13 for the interpolation, with our own scripts for the force constants and sums", "known_error": "In our tests of r²SCAN, 11 of 136 crystals with a measured structure had an imaginary mode, and in 7 crystals whose lowest mode was at 20i to 73i cm⁻¹, VASP's lay within 9 cm⁻¹ of it."}, "notes": ["The electrons are smeared by 0.15 eV, which weakens any anomaly that comes from the Fermi surface.", "In a metal an imaginary mode can depend on the functional: in our test on a compound without moments, one of about 70i cm⁻¹ in r²SCAN was a real 75 in PBEsol.", "The k-points can move a metal's low modes far: in our tests a denser mesh raised one by half in one metal, and made a large imaginary one real in another.", "Wavevectors q are in the reciprocal axes of the conventional cell.", "Our tests of these vibrations against measurement had no crystal with a partly filled 4f shell in the core.", "The values leave out spin–orbit coupling.", "The remaining notes are on the crystal's structure and ground state.", "Nd is calculated as trivalent, with its 4f electrons held in the core, so their moment and levels are left out. Its PAW file is pslibrary's, regenerated with an added f projector that was set by agreement with VASP.", "The ground state's values with spin–orbit coupling are our DFT code's without it, plus the changes that VASP finds in r²SCAN, since our DFT code can't add it with our PAW files that hold 4f electrons in the core."], "caution": "The crystal's structure or ground state is in some doubt; see the notes after the results.", "values": {"conductivity_W_per_m_K": null}, "structure": {"cell": {"a": 15.27, "b": 4.225, "c": 9.926, "beta": 130.83}, "sites": [["Nd", "4i", 0.1326, 0, 0.3132], ["Nd", "4i", 0.1751, 0, 0.7327], ["Au", "4i", 0.4133, 0, 0.1266], ["P", "4i", 0.1456, 0, 0.0261], ["P", "4i", 0.4506, 0, 0.5459], ["O", "4i", 0.2792, 0, 0.631]], "relaxed_in": "r²SCAN", "starting_structure": "a measured one from the Crystallography Open Database"}, "ground_state": {"method": "r²SCAN", "program": "our DFT code", "energy_above_hull_meV_per_atom": 0, "magnetic_order_without_4f_moments": "none"}, "notes_on_the_results": {"notes": ["No conductivity was calculated, since the Boltzmann equation needs every phonon to be real.", "There are imaginary modes at 1 of the 6 wavevectors that were calculated. The lowest calculated mode is 15i cm⁻¹ at the zone-boundary point q = (1, 0, 0). It has 46% of its kinetic energy on Nd, 37% on Au and 16% on P, and moves the atoms mostly along b. P moves furthest. So the crystal, as calculated, would probably distort at 0 K, unless zero-point motion prevents it. Heat can make such a structure stable, which harmonic phonons can't show.", "The remaining notes are on the crystal's structure and ground state.", "The ground state's bands, in r²SCAN, touch or overlap only slightly, and that functional can close a real gap."]}, "run_times": {"this_property": ["Our DFT code, r²SCAN single point, 122 runs: from 22 s (12 atoms, 320 k-points) to 4.8 min (24 atoms, 320 k-points) on 16 vCPUs, summing to 4.1 h.", "phonopy, phonon spectrum and thermal properties from given force constants (12 atoms): 2 s on 4 vCPUs (AMD EPYC).", "phonopy, phonon density of states from given force constants (12 atoms): 2 s on 4 vCPUs (AMD EPYC).", "Together these used 65 vCPU-hours."]}}